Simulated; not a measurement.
{"formula": "Ba2CuAuN", "space_group": "P4/mmm", "property": "optical response and colour of a metal", "method": {"name": "r²SCAN+rVV10", "program": "dft", "known_error": "In our tests on 21 metals, its reflectance near 633 nm missed the measured one by 4 percentage points in the median, but by 19 to 28 in copper, TiN and AuAl₂, and in an earlier test by 38 in VN."}, "notes": ["The spectrum is that of independent particles, without local fields or spin–orbit coupling. The free electrons' damping isn't calculated, but taken as 0.1 eV. The transitions between bands are smeared by 0.1 eV, and their lifetimes, which would smooth peaks and dips, are left out.", "A reflectance is a flat surface's at normal incidence, and the colour is that of its mirror reflection in daylight. They and ε are means over polarisations. The film is free-standing and has that mean ε, and the sunlight is AM1.5G. The sphere is far smaller than the wavelength, and a value for a range is a mean over photon energy. The dip is the lowest clear local minimum from 390 to 750 nm, and its place is only rough.", "The lowest plasmon is taken as the first energy at which ε₁ rises through zero with an ε₂ under 2, or under 5 if that zero is sharp. The strongest peak of energy loss can lie far higher."], "values": {"unscreened_plasma_energy_of_free_electrons_eV": 3.89, "least_unscreened_plasma_energy_over_polarisations_eV": 3.52, "polarisation_of_plasmon_and_onset": "along c", "lowest_plasmon_eV": 2.68, "interband_onset_eV": null, "width_of_clear_window_above_plasmon_eV": 0.0, "reflectance_percent": {"450 nm": 18, "550 nm": 26, "633 nm": 36, "650 nm": 37}, "permittivity_at_633_nm": {"ε1": -1.2, "ε2": 5.1}, "dip_in_reflectance": {"wavelength_nm": 450, "reflectance_percent": 18}, "interband_ε2": {"0.5 eV": 16, "0.75 eV": 9.6, "1 eV": 13, "1.25 eV": 11, "1.5 eV": 8.1, "2 eV": 4.7, "3 eV": 5.4, "5 eV": 5.4}, "plasmonic_quality_−ε1/ε2_at_633_nm": 0.24, "colour_CIELAB": {"L*": 59, "a*": 10, "b*": 12, "C*": 15}, "sunlight_absorbed_by_an_opaque_piece_percent": 56, "daylight_through_a_10_nm_film_percent": 69, "width_of_hyperbolic_range_eV": 0.0, "absorption_of_a_small_sphere_in_water_um2_per_um3": {"400 to 700 nm": 23, "700 to 1350 nm": 15}, "mean_interband_ε2_from_800_to_2500_nm": 11}, "structure": {"cell": {"a": 5.673, "c": 3.709}, "sites": [["Ba", "2e", 0, 0.5, 0.5], ["Cu", "1a", 0, 0, 0], ["Au", "1c", 0.5, 0.5, 0], ["N", "1b", 0, 0, 0.5]], "relaxed_in": "r²SCAN+rVV10", "starting_structure": "a calculated one from the Alexandria database"}, "ground_state": {"method": "r²SCAN+rVV10", "program": "dft", "energy_above_hull_meV_per_atom": 74, "magnetic_order": "none"}, "notes_on_the_results": {"notes": ["The free electrons' plasma energy is 3.89 eV (3.5 across c and 4.5 along c). The plasmon is given for light polarised along c, where the crystal conducts best. With the transitions between bands, the lowest plasmon lies at 2.68 eV, where that polarisation's ε₁ rises through zero and ε₂, with the free electrons' part, is 2.5. With such a loss a zero counts only if its width is under a fifth of its energy, and this one's width is 0.48 eV. By axis, the lowest plasmons are: none under 8 eV (a zero at 1.84 eV is too damped) across c and 2.68 eV along c.", "Up to 8 eV, the mean ε₂ of the transitions between bands has local peaks of 13 at 1.1 eV, 6.9 at 3.4 eV and 5.9 at 4.5 eV. For light polarised along c, the ε₂ of the transitions between bands is already over 1 at 0.3 eV, the lowest energy that is looked at, so no onset is given. It is over 1 at the plasmon, so no clear window, in which it would stay under 1, opens there.", "At 633 nm, by axis, ε is 0.58 + 4.4i across c and −4.8 + 6.5i along c. Depending on the polarisation, it reflects 26% across c and 56% along c, a contrast of 30 points.", "Between 0.5 and 5 eV, a small sphere of it in water absorbs with its most prominent peak at 2.17 eV, where its cross-section for each volume is 32 μm² per μm³ and ε is −3.2 + 4.6i for the polarisation that absorbs most. By 5 eV that cross-section has risen further, to 58. The sphere's plasmon needs ε₁ near −3.5 and a small ε₂.", "From 6.62 eV to 8 eV, the highest that is looked at, ε₁ is negative for one polarisation and positive for another, and that is the widest of several such stretches. But to count as hyperbolic it has to be larger in size than ε₂ in both, and no such range is 0.05 eV wide. Within that stretch it comes nearest at 7.52 eV, where ε is 0.74 + 2.9i across c and −0.68 + 2.7i along c.", "r²SCAN+rVV10 puts the filled d bands of Cu and Au too high, so any transitions from them begin too low, in a true metal by some tenths of an eV."]}, "run_times": {"this_property": ["r²SCAN+rVV10 single point with independent-particle optics (5 atoms, 504 k-points, 252-point k-mesh for the optics, 78 bands, k·p interpolation between the k-points): 54 s on 4 vCPUs (Intel Xeon)."]}}